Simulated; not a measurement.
{"formula": "NbRuSb", "space_group": "F-43m", "property": "point defect", "of": {"defect": "As on Sb's site"}, "method": {"name": "HSE06 supercell at one k-point, with the atoms held where r²SCAN left them after a search in PBEsol, and corrected for its size", "program": "VASP 6.6.1, with our DFT code for the band gap and the permittivities, and pydefect 0.10.1 for the correction", "known_error": "This sort of defect wasn't checked systematically, but donors' levels deeper than 0.1 eV were 0.3 eV from measured ones on average, and anion vacancies' 0.5 eV."}, "notes": ["An electron that might trap itself beside it wasn't sought. Only the nearest neighbours are listed, so longer bonds may be left out."], "caution": "The crystal's structure or ground state is in some doubt; see the notes after the results.", "values": {"host_band_gap_eV": 1.02, "stable_charges": [0], "transition_levels": []}, "structure": {"cell": {"a": 6.162}, "sites": [["Nb", "4a", 0, 0, 0], ["Ru", "4c", 0.25, 0.25, 0.25], ["Sb", "4b", 0.5, 0.5, 0.5]], "relaxed_in": "r²SCAN", "starting_structure": "a calculated one from the Materials Project"}, "ground_state": {"method": "r²SCAN", "program": "our DFT code", "energy_above_hull_meV_per_atom": 0, "magnetic_order": "none"}, "notes_on_the_results": {"notes": ["Charges from +2 to −2 were calculated, in a supercell of 48 atoms whose images lie 10.7 Å apart. There, at one mean-value k-point, away from Γ, VASP relaxed 13 defect structures with PBEsol, and then, with r²SCAN, the best at each charge that the defect held. A relaxation stops, often at its first step in the second functional, once it is predicted to gain under 4 meV more in the first or 8 meV in the second, and that gain is counted. One that runs out of steps may have up to 50 meV left. The size correction (after Kumagai and Oba) uses a static permittivity of 35.", "VASP then ran HSE06 on one of the defect's structures and on the perfect cell, with the atoms held. Those are the states that were stable in r²SCAN or might become so, and the hybrid hasn't tested any other charge. The valence-band top is the perfect cell's highest level, moved by r²SCAN's step from its k-point to the true top, and the gap of 1.0 eV is HSE06's by our DFT code. These values leave out spin–orbit coupling, which narrows the ground state's gap by 0.02 eV.", "The defect is neutral at every Fermi level, with no level found in the gap. No positive state was found to be stable in the gap. No negative state was found to be stable in the gap.", "Counting from the valence-band top, the study from r²SCAN's energies, in the same gap, has no level in the gap.", "At a charge of 0, it has 4 Ru at 2.60 Å and 6 Nb at 3.04 Å, where Sb had 4 Ru at 2.67 Å and 6 Nb at 3.08 Å.", "The remaining notes are on the crystal's structure and ground state.", "Without spin–orbit coupling, a narrow gap in r²SCAN of a compound of Sb, Te, Hg or Tl can be too wide as well as too narrow."]}, "run_times": {"this_property": ["Our DFT code, r²SCAN single point (3 atoms, 6×6×6 k-mesh): 6 s on 4 vCPUs (AMD EPYC).", "Our DFT code, HSE06 single point with band energies (3 atoms, 6×6×6 k-mesh, bands at 3 k-points): 20 s on 16 vCPUs (AMD EPYC).", "Our DFT code, r²SCAN single point with band energies (3 atoms, 7×7×7 k-mesh, bands at 4 k-points): 5 s on 4 vCPUs (AMD EPYC).", "Our DFT code, r²SCAN DFPT Γ-point phonons, permittivity and Born charges with their ground state (3 atoms, 6×6×6 k-mesh, further k-points of its own for the field's response): 14 s on 4 vCPUs (AMD EPYC).", "pydefect, finite-size charge corrections, 12 runs: 2 to 3 s each on 4 vCPUs, summing to 29 s.", "Its runs, timed or not, include those on the perfect crystal, and the semilocal search for the defect's structures."]}}